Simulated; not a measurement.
{"formula": "BaSi(PO4)2", "space_group": "C2/m", "property": "point defect", "of": {"defect": "Al on Si's site"}, "method": {"name": "r²SCAN supercell at one k-point, searched from several starting structures in PBEsol, relaxed in VASP, given its energies by single points in our DFT code, corrected for its size, and set against HSE06's band edges", "program": "VASP 6.6.1 for the supercells' structures, with our DFT code for their energies, our DFT code for the band edges and the permittivity, and pydefect 0.10.1 for the correction", "known_error": "Twenty-four acceptors' levels were 0.26 eV from measured ones on average, and mostly too deep, and localised holes were up to 0.8 eV too deep; formation energies were 0.5 eV off for Schottky and Frenkel pairs, nearly all in halides, and a like calculation of neutral oxygen vacancies was 0.8 eV off. All those tests but the oxygen vacancies' had VASP's energies for the supercells, and not our DFT code's. The cells weren't relaxed again in our DFT code, which would usually change the energies only slightly. A capture's relaxation and emission peak are more sensitive to that."}, "notes": ["Charges from +1 to −1 were calculated, in a supercell of 96 atoms whose images lie 10.5 Å apart. There, at one mean-value k-point, away from Γ, VASP relaxed eight defect structures with PBEsol, and then, with r²SCAN, the best at each charge that the defect held. A relaxation stops, often at its first step in the second functional, once it is predicted to gain under 4 meV more in the first or 8 meV in the second, and that gain is counted. One that runs out of steps may have up to 50 meV left. The size correction (after Kumagai and Oba) uses a static permittivity of 7.1 to 9.3 by axis.", "The remaining notes are on the crystal's structure and ground state.", "The gap in r²SCAN is typically 20 to 30% too narrow, by our tests."], "caution": "Some of these results are doubtful; see the notes after them.", "structure": {"cell": {"a": 7.902, "b": 4.974, "c": 7.658, "beta": 94.73}, "sites": [["Ba", "2a", 0, 0, 0], ["Si", "2c", 0, 0, 0.5], ["P", "4i", 0.3658, 0, 0.6909], ["O", "4i", 0.2171, 0, 0.5524], ["O", "4i", 0.3203, 0, 0.8793], ["O", "8j", 0.0233, 0.2478, 0.3348]], "relaxed_in": "r²SCAN", "starting_structure": "a calculated one from the Open Quantum Materials Database"}, "values": {"host_band_gap_eV": 7.39, "stable_charges": [0, -1], "further_charges_may_be_stable": true, "transition_levels": [{"charges": "0/-1", "above_valence_band_eV": 1.5, "below_conduction_band_eV": 5.9, "kind": "hole localised at the defect"}], "formation_energy_with_fermi_level_at_valence_band_top_eV": {"0": 1.21, "-1": 2.7}, "formation_energy_with_fermi_level_in_mid_gap_eV": -0.99, "growth_for_these_energies": {"favours_the_defect": "most", "chemical_potentials_from_elements_at_0_K_eV": {"Al": -7.35, "Si": -6.86}, "in_equilibrium_with": ["O₂ gas at 1000 K and 1 bar", "solid SiO₂ from the Materials Project", "solid Ba₂P₂O₇ from the Materials Project", "solid BaAl₂(P₂O₇)₂ (structure by analogy)"]}, "unpaired_electrons": {"0": 1, "-1": 0}, "capture_of_a_carrier": {"charge_before": 0, "captures": "electron", "zero_phonon_line_eV": 5.9, "relaxation_energy_eV": 1.59, "mean_phonon_energy_meV": 94, "huang_rhys_factor": 16.9, "classical_barrier_to_nonradiative_capture_eV": 2.91, "emission_peak_if_radiative_eV": 4.31, "emission_width_at_300_K_eV": 0.94}}, "ground_state": {"method": "r²SCAN", "program": "our DFT code", "energy_above_hull_meV_per_atom": 0, "magnetic_order": "none"}, "notes_on_the_results": {"notes": ["Aligned by the mean electrostatic potential, HSE06's valence-band top lies 0.87 eV below r²SCAN's, and its conduction-band bottom 0.32 eV above r²SCAN's, whose gap is 6.20 eV with the supercell's settings. Unless it is said below, a deep level stays put while those edges move, so its depth changes by that edge's shift.", "The formation energies and levels are from single points in our DFT code with r²SCAN, at the same k-point, on the structures that VASP relaxed: the perfect cell's and the defect's at charges of +1, 0 and −1, and also as the trapped hole distorts it. The elements' energies are our DFT code's too, as the chemical potentials are. The structures, the spins, the orbitals that decide which states count and the relaxation that follows a capture are VASP's. So are r²SCAN's own gap and band edges above, and the energy by which the perfect crystal traps a carrier, which therefore compares only roughly with the energies here.", "At the level (0/−1) the hole is localised on a single O (one with 1 Al and 1 P neighbours). Its energy is taken from the orbital that it empties, in the distorted cell with that orbital filled, since r²SCAN would spread it out, and moves with the valence-band top from r²SCAN to HSE06. It isn't known whether the defect can turn positive, since no starting structure put a second hole into the first one's distortion.", "At a charge of −1, it has 6 O at 1.80 to 1.89 Å, where Si had 6 O at 1.73 to 1.79 Å. At a charge of 0 the defect has the localised hole. 79% of its orbital is on one O. The O's bond to P, of 1.48 Å, lengthens by 0.11 Å, and its bond to Al, of 1.81 Å, lengthens by 0.19 Å.", "At a charge of 0 the defect can capture an electron from the conduction-band bottom, which frees 5.90 eV. The atoms then move, by 2.5 amu^½ Å in mass-weighted distance, and give 1.59 eV to phonons, so the emission peaks at 4.31 eV. Of that relaxation, 0.43 eV is the correction for the cell's size, mostly for the ions' polarisation beyond it. The motion and its forces are only those within the cell. By the forces that set off that motion, the phonons' mean energy is 94 meV, and so the Huang–Rhys factor is 17. That makes the band 0.91 eV wide at half its height in the cold, and 0.94 eV at 300 K. The two states' parabolas cross 2.9 eV up, which is the classical barrier to capture without light. Any error in HSE06's gap passes into these energies. Stiff modes rule the phonons' mean energy, so the Huang–Rhys factor is a lower bound. In our tests in GaN, this method's emission peaks were 0.15 to 0.9 eV too low.", "By this method a hole also traps itself in the perfect crystal, by 0.62 eV, so no more than the rest of its depth binds it to the defect.", "O₂ is taken as no richer than at 1000 K and 1 bar, and all else is at 0 K. With the Fermi level less than 4.69 eV below the conduction-band bottom its energy is below zero, so it would form until it had pushed the Fermi level back.", "Only the nearest neighbours are listed, so longer bonds may be left out. HSE06 often makes so wide a gap too narrow, by a few tenths of an eV or, in the widest, by over 2 eV, so levels may lie further from one edge or both than is given, and one just inside the true gap may be missed. The edges' error also passes into the formation energies of charged states, and of those with a shallow or localised carrier."]}, "run_times": {"this_property": ["Our DFT code, r²SCAN single point, 6 runs: from 7 s (12 atoms, 64 k-points) to 2.3 min (96 atoms, 1 k-point, spin-polarised) on 4 vCPUs, summing to 7.8 min.", "Our DFT code, HSE06 single point with band energies (12 atoms, 36 k-points, bands at 2 k-points): 30 s on 16 vCPUs (AMD EPYC).", "Our DFT code, r²SCAN single point with band energies, 2 runs (12 atoms, 147 k-points): 12 s (bands at 4 k-points) and 28 s (bands at 18 k-points) on 4 vCPUs.", "Our DFT code, r²SCAN DFPT Γ-point phonons, permittivity and Born charges with their ground state (12 atoms, 64 k-points, further k-points of its own for the field's response): 18 s on 16 vCPUs (AMD EPYC).", "pydefect, finite-size charge corrections, 17 runs: 2 to 4 s each on 4 vCPUs (AMD EPYC), summing to 48 s.", "Its runs, timed or not, include those on the perfect crystal, and any on an element, but not those behind its hull of competing phases."]}}